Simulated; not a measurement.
{"formula": "KRhHCl6", "space_group": "P1", "property": "effective masses", "method": {"name": "r²SCAN+rVV10 without spin–orbit coupling or phonons, as the bare bands' conductivity masses, averaged over each edge's carriers at 300 K", "program": "The DFT code and BoltzTraP2 26.3.1", "known_error": "We have no test on magnets or on bands as narrow as its holes', whose masses depend strongly on the functional, and whose real carriers often hop as small polarons."}, "notes": ["A carrier's mass is the harmonic mean over directions.", "The distance to the next band is the least at one k-point, among the states within 0.1 eV of the edge.", "The moments are held in their order, which a real crystal may have lost at 300 K. Another order, even of nearly the same energy, can halve or double a heavy mass.", "The remaining notes are on the crystal's structure and ground state.", "Without a U, the gap in r²SCAN+rVV10 of a compound with moments on an open d shell can be several times too narrow.", "r²SCAN+rVV10 can choose the wrong magnetic order, or give one to a crystal that really has none."], "caution": "Some of these results are doubtful; see the notes after them.", "structure": {"cell": {"a": 6.034, "b": 6.257, "c": 6.411, "alpha": 96.79, "beta": 98.31, "gamma": 114.46}, "sites": [["K", "1a", 0, 0, 0], ["Rh", "1a", 0.8758, 0.381, 0.4809], ["H", "1a", 0.4097, 0.4158, 0.4901], ["Cl", "1a", 0.0569, 0.5499, 0.2108], ["Cl", "1a", 0.1178, 0.1726, 0.505], ["Cl", "1a", 0.191, 0.6896, 0.7362], ["Cl", "1a", 0.5675, 0.0683, 0.2181], ["Cl", "1a", 0.6324, 0.5983, 0.4669], ["Cl", "1a", 0.6865, 0.2109, 0.743]], "relaxed_in": "r²SCAN+rVV10", "starting_structure": "a calculated one from the Alexandria database"}, "values": {"electron_mass_mₑ": 2.1, "electron_masses_by_direction_mₑ": {"at 10° from [11−1]": 1.3, "at 7° from [111]": 1.7, "at 3° from [1−10]": 16}, "electron_density_of_states_mass_mₑ": 2.4, "effective_density_of_conduction_states_at_300_K_per_cm3": 9.5e+19, "distance_to_the_next_conduction_band_of_its_spin_eV": 1.7, "hole_mass_mₑ": 6.9, "hole_masses_by_direction_mₑ": {"at 14° from a": 3.9, "at 11° from b": 6.8, "at 2° from the normal to the ab plane": 30}, "hole_density_of_states_mass_mₑ": 9.6, "effective_density_of_valence_states_at_300_K_per_cm3": 7.4e+20, "distance_to_the_next_valence_band_of_its_spin_eV": 0.01}, "ground_state": {"method": "r²SCAN+rVV10", "program": "dft", "energy_above_hull_meV_per_atom": 71, "magnetic_order": "antiferromagnetic"}, "notes_on_the_results": {"notes": ["The gap of these bands, 0.36 eV, is well under HSE06's, 1.25, so their edges may be other states than the real ones, or have other shapes.", "The magnetic cell is twice as large as the crystal's primitive cell. That folds the bands, so the next band can be the same one, brought from another wavevector.", "The remaining notes are on the crystal's structure and ground state.", "The ground state leaves out spin–orbit coupling, which is strong on Rh, and can change or remove the moments, and with them the order and any gap."]}, "run_times": {"this_property": ["r²SCAN+rVV10 single point with band energies, 6 runs (18 atoms, 224 k-points, spin-polarised): from 1.7 min (bands at 71 k-points) to 3.1 min (bands at 320 k-points) on 16 vCPUs (Intel Xeon), summing to 14 min.", "BoltzTraP2, band interpolation and Boltzmann transport (18 atoms, 16 bands, 550 irreducible k-points): 12 s on 4 vCPUs (AMD EPYC).", "Together these used 3.6 vCPU-hours."]}}